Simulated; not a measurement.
{"material": "amorphous Be₀.₆Ti₀.₄O₁.₄ on GaN", "family": "amorphous insulators on GaN and silicon carbide", "design": {"channel": "GaN", "host": "Be", "guest": "Ti", "share": 0.4, "nitrogen": 0}, "what": "one cell of amorphous Be₀.₆Ti₀.₄O₁.₄", "formula": "Be30Ti20O70", "method": "Quenched from the melt with the learned potential PET-MAD, which also gave the vibrations, and relaxed with its cell in r²SCAN (our DFT code). The gap with vibrations is from one snapshot, so its difference from the gap at rest is noisy. A gap is at Γ. It passes over one filled level for every 20 anions, and up to as many empty ones that are spread over fewer than ten atoms. The optical permittivity is from r²SCAN in VASP.", "check_against_measurements": {"summary": "Barriers for holes were compared with 18 photoemission values from three groups, mostly of simple oxides on GaN. A change of insulator within one group's values was 0.63 eV off, against 1.03 eV for predicting no change, but among the metal oxides alone it was hardly better than predicting no change. Barriers for electrons failed the same check (1.6 eV off, no better than no change), and oxynitrides, the interface's own dipole and the other properties are unchecked.", "properties": {"barrier for holes": {"bar": "missed, with an error in a change of 0.63 eV, where 0.5 was allowed and predicting no change gives 1.03", "least_change_taken_as_resolved": "0.65 eV"}}, "failed": {"barrier for electrons": "an error in a change of 1.63 eV, against a bar of 0.50 and 1.60 for predicting no change"}}, "known_limit": "Against 12 measured cases on GaN and SiC, ten of this method's conduction edges were within about 0.8 eV, as often high as low. MgO's was about 3 eV too low, and that of an oxide of Al and Ti 1.5 eV too high. So a change in the barrier for electrons between insulators was no better than predicting none.", "caveats": ["By our own rule, a cell is partly crystallised if its cations' strongest Bragg peak is over half a perfect crystal's. Glassy ones have 0.15 to 0.4 of it, and some lie between.", "The hybrid's gaps of these glasses can miss those of real films by about 2 eV either way. Silica's is 9.9 eV against a measured 8.9 (Afanas'ev and Stesmans, 2000), and MgO's barriers on GaN are 2.3 eV for holes and 0.1 for electrons, against a measured 1.2 and 2.8 (Supardan and colleagues, 2019)."], "quench_ps": 15.0, "partly_crystallised": false, "density_g_cm3": 2.857, "optical_permittivity_zz": 3.596, "gap_ev": {"r2scan": 3.315, "hse06": 4.573, "dielectric_dependent_pbe0": 5.605, "dielectric_dependent_pbe0_with_vibrations": 5.409}, "cations": {"Be": {"anions_around": 3.567, "median_bond_angstrom": 1.603}, "Ti": {"anions_around": 5.45, "median_bond_angstrom": 1.924}}, "largest_force_left_ev_angstrom": 0.021, "structure_from_learned_potential": {"lattice_angstrom": [[11.107, 0.0, 0.0], [0.0, 11.107, 0.0], [0.0, 0.0, 11.107]], "sites_fractional": [["O", 0.9585, 0.5763, 0.248], ["O", 0.3966, 0.6312, 0.5196], ["O", 0.3594, 0.1827, 0.8857], ["O", 0.4217, 0.8615, 0.597], ["O", 0.6993, 0.4124, 0.8131], ["O", 0.7391, 0.34, 0.5881], ["O", 0.2669, 0.2725, 0.7176], ["Ti", 0.7922, 0.7962, 0.4512], ["Ti", 0.6364, 0.0639, 0.7944], ["Ti", 0.0679, 0.2998, 0.0843], ["O", 0.5121, 0.7756, 0.8344], ["O", 0.6464, 0.5495, 0.6383], ["O", 0.5172, 0.6678, 0.3364], ["O", 0.4269, 0.0999, 0.5558], ["Be", 0.3657, 0.5828, 0.6503], ["O", 0.9263, 0.9672, 0.6748], ["Be", 0.6564, 0.6781, 0.2999], ["Be", 0.0469, 0.8707, 0.1645], ["Ti", 0.0415, 0.6757, 0.3627], ["Ti", 0.0557, 0.9429, 0.7936], ["O", 0.4528, 0.1946, 0.1117], ["Ti", 0.6762, 0.604, 0.0095], ["Ti", 0.3704, 0.2949, 0.2257], ["Be", 0.1631, 0.0917, 0.1667], ["Ti", 0.9209, 0.7026, 0.6777], ["Ti", 0.857, 0.8283, 0.9766], ["Be", 0.6545, 0.934, 0.3297], ["O", 0.931, 0.3403, 0.1927], ["O", 0.0829, 0.6526, 0.6724], ["Be", 0.852, 0.29, 0.2948], ["Be", 0.3056, 0.3663, 0.6279], ["Be", 0.0273, 0.2172, 0.8747], ["O", 0.364, 0.2274, 0.3649], ["O", 0.0927, 0.4683, 0.0596], ["Ti", 0.8214, 0.4835, 0.1976], ["Ti", 0.7115, 0.0829, 0.0577], ["Be", 0.2238, 0.6964, 0.0944], ["O", 0.0507, 0.1139, 0.7765], ["O", 0.7081, 0.8086, 0.2995], ["O", 0.1453, 0.5971, 0.4528], ["Ti", 0.4364, 0.7813, 0.4325], ["O", 0.5703, 0.4599, 0.455], ["Be", 0.6649, 0.5512, 0.5034], ["O", 0.173, 0.2297, 0.1865], ["O", 0.024, 0.4255, 0.5898], ["Be", 0.069, 0.5526, 0.1629], ["O", 0.7448, 0.1606, 0.8784], ["O", 0.1826, 0.622, 0.212], ["O", 0.9632, 0.1856, 0.0081], ["Ti", 0.5717, 0.396, 0.6473], ["Be", 0.4666, 0.5487, 0.4046], ["O", 0.906, 0.2051, 0.6036], ["Be", 0.6134, 0.3562, 0.3612], ["Be", 0.4562, 0.2131, 0.4712], ["O", 0.0816, 0.9609, 0.9533], ["O", 0.0771, 0.8221, 0.3012], ["O", 0.7922, 0.4696, 0.0271], ["O", 0.9553, 0.7862, 0.0899], ["Be", 0.262, 0.2946, 0.8621], ["O", 0.2543, 0.4901, 0.6029], ["O", 0.7322, 0.6386, 0.425], ["Be", 0.7862, 0.9309, 0.6801], ["Be", 0.6515, 0.7857, 0.8588], ["O", 0.2774, 0.6245, 0.9948], ["O", 0.694, 0.2509, 0.0746], ["O", 0.8639, 0.5553, 0.6991], ["O", 0.9448, 0.7298, 0.4868], ["Be", 0.7995, 0.0592, 0.3211], ["Be", 0.4743, 0.9747, 0.5315], ["O", 0.7168, 0.653, 0.8485], ["O", 0.5604, 0.2348, 0.7374], ["O", 0.3423, 0.493, 0.3581], ["O", 0.3118, 0.8192, 0.3471], ["O", 0.3068, 0.4286, 0.9046], ["Ti", 0.3934, 0.5647, 0.8805], ["O", 0.3312, 0.9217, 0.9226], ["O", 0.7021, 0.7776, 0.014], ["Be", 0.2805, 0.5497, 0.4705], ["O", 0.534, 0.3504, 0.2412], ["Ti", 0.7799, 0.3232, 0.9177], ["O", 0.5262, 0.5567, 0.9829], ["O", 0.8499, 0.989, 0.0187], ["Ti", 0.8998, 0.3671, 0.6616], ["O", 0.4296, 0.3196, 0.5777], ["O", 0.2704, 0.0432, 0.0933], ["O", 0.7767, 0.9698, 0.4238], ["Ti", 0.4008, 0.0722, 0.9916], ["O", 0.5763, 0.0343, 0.9824], ["Be", 0.5698, 0.27, 0.1363], ["O", 0.1869, 0.8669, 0.7336], ["O", 0.5365, 0.9228, 0.4144], ["Be", 0.2118, 0.8246, 0.2595], ["O", 0.7057, 0.0578, 0.6376], ["Be", 0.1883, 0.7279, 0.7199], ["O", 0.0448, 0.0152, 0.1682], ["O", 0.9438, 0.7923, 0.8236], ["O", 0.3051, 0.432, 0.1423], ["O", 0.9246, 0.3238, 0.8258], ["O", 0.7003, 0.5991, 0.1837], ["O", 0.6052, 0.2241, 0.4411], ["O", 0.1419, 0.2758, 0.9326], ["Be", 0.2833, 0.5234, 0.2405], ["Be", 0.9589, 0.1023, 0.6736], ["Be", 0.1158, 0.533, 0.591], ["Be", 0.9854, 0.046, 0.0408], ["O", 0.4739, 0.0185, 0.7673], ["Be", 0.7265, 0.5523, 0.7528], ["O", 0.7143, 0.9119, 0.8109], ["O", 0.7532, 0.3892, 0.3141], ["Ti", 0.7462, 0.181, 0.5213], ["O", 0.4518, 0.4956, 0.7322], ["O", 0.3163, 0.6787, 0.75], ["Ti", 0.4098, 0.177, 0.7061], ["Ti", 0.393, 0.8553, 0.7716], ["Be", 0.2392, 0.4801, 0.0228], ["O", 0.8405, 0.1791, 0.3717], ["O", 0.7752, 0.799, 0.6175], ["Be", 0.219, 0.9312, 0.0146], ["O", 0.1971, 0.8291, 0.117], ["O", 0.703, 0.0388, 0.2196]]}, "structure_after_r2scan": {"lattice_angstrom": [[11.11, 0.087, 0.05], [0.087, 11.13, 0.123], [0.05, 0.123, 11.038]], "sites_fractional": [["O", 0.9572, 0.5717, 0.2498], ["O", 0.3966, 0.636, 0.5218], ["O", 0.3629, 0.1835, 0.8871], ["O", 0.4226, 0.8643, 0.5983], ["O", 0.7018, 0.4107, 0.8129], ["O", 0.7391, 0.3448, 0.5851], ["O", 0.2662, 0.2734, 0.7186], ["Ti", 0.7915, 0.7924, 0.4497], ["Ti", 0.637, 0.0639, 0.794], ["Ti", 0.0644, 0.2987, 0.0826], ["O", 0.5149, 0.7799, 0.8363], ["O", 0.6453, 0.5498, 0.6351], ["O", 0.5191, 0.6728, 0.3368], ["O", 0.4292, 0.1019, 0.5566], ["Be", 0.3658, 0.584, 0.6528], ["O", 0.9267, 0.9687, 0.674], ["Be", 0.6582, 0.6792, 0.2976], ["Be", 0.0469, 0.8709, 0.1673], ["Ti", 0.0416, 0.6741, 0.36], ["Ti", 0.0538, 0.9423, 0.7937], ["O", 0.4544, 0.1907, 0.112], ["Ti", 0.6756, 0.5997, 0.0047], ["Ti", 0.3695, 0.2902, 0.2234], ["Be", 0.1604, 0.09, 0.1672], ["Ti", 0.9203, 0.7021, 0.6795], ["Ti", 0.8614, 0.8277, 0.981], ["Be", 0.6572, 0.9332, 0.327], ["O", 0.928, 0.3391, 0.1906], ["O", 0.0835, 0.6529, 0.676], ["Be", 0.8485, 0.2881, 0.2923], ["Be", 0.3042, 0.3683, 0.628], ["Be", 0.027, 0.2163, 0.8728], ["O", 0.3603, 0.2286, 0.3672], ["O", 0.0922, 0.467, 0.0592], ["Ti", 0.8197, 0.4842, 0.1985], ["Ti", 0.711, 0.0819, 0.0575], ["Be", 0.2222, 0.6954, 0.0959], ["O", 0.0488, 0.1136, 0.7751], ["O", 0.7095, 0.8082, 0.2953], ["O", 0.1464, 0.6013, 0.455], ["Ti", 0.4385, 0.785, 0.4336], ["O", 0.569, 0.4625, 0.4533], ["Be", 0.667, 0.5487, 0.4999], ["O", 0.169, 0.2272, 0.1856], ["O", 0.0252, 0.4292, 0.5873], ["Be", 0.0669, 0.549, 0.1632], ["O", 0.7446, 0.1604, 0.8767], ["O", 0.1775, 0.6189, 0.2129], ["O", 0.9587, 0.1859, 0.0066], ["Ti", 0.5707, 0.3969, 0.6434], ["Be", 0.4663, 0.5548, 0.4045], ["O", 0.9053, 0.208, 0.6024], ["Be", 0.6095, 0.3576, 0.3594], ["Be", 0.4552, 0.2166, 0.4715], ["O", 0.0812, 0.961, 0.9541], ["O", 0.0793, 0.8227, 0.3046], ["O", 0.7915, 0.4689, 0.0262], ["O", 0.9578, 0.7845, 0.0979], ["Be", 0.2618, 0.2936, 0.8636], ["O", 0.2552, 0.4941, 0.6068], ["O", 0.7359, 0.6344, 0.4206], ["Be", 0.7874, 0.9319, 0.6765], ["Be", 0.6552, 0.7865, 0.8582], ["O", 0.2768, 0.6221, 0.9975], ["O", 0.6931, 0.249, 0.0743], ["O", 0.8632, 0.5549, 0.6984], ["O", 0.9443, 0.7252, 0.487], ["Be", 0.8011, 0.0572, 0.3225], ["Be", 0.4759, 0.9765, 0.5308], ["O", 0.7123, 0.6511, 0.8437], ["O", 0.5618, 0.2356, 0.7347], ["O", 0.3435, 0.5009, 0.3611], ["O", 0.3148, 0.8276, 0.3468], ["O", 0.3058, 0.4249, 0.9087], ["Ti", 0.3919, 0.5599, 0.8828], ["O", 0.3315, 0.9236, 0.9227], ["O", 0.7073, 0.7745, 0.0091], ["Be", 0.2817, 0.5564, 0.4729], ["O", 0.531, 0.3487, 0.2388], ["Ti", 0.7824, 0.3195, 0.9181], ["O", 0.5252, 0.5511, 0.9823], ["O", 0.8501, 0.9885, 0.018], ["Ti", 0.9004, 0.37, 0.6593], ["O", 0.4277, 0.3224, 0.5761], ["O", 0.2693, 0.0415, 0.0946], ["O", 0.7827, 0.9622, 0.4219], ["Ti", 0.4013, 0.0688, 0.9924], ["O", 0.5775, 0.032, 0.9825], ["Be", 0.5689, 0.2677, 0.1359], ["O", 0.1859, 0.865, 0.7355], ["O", 0.541, 0.9242, 0.4157], ["Be", 0.2137, 0.8296, 0.2613], ["O", 0.7074, 0.0596, 0.6343], ["Be", 0.1885, 0.7268, 0.7232], ["O", 0.0428, 0.0149, 0.1685], ["O", 0.944, 0.792, 0.8269], ["O", 0.3013, 0.4299, 0.1478], ["O", 0.9268, 0.3241, 0.823], ["O", 0.6985, 0.5998, 0.1804], ["O", 0.6036, 0.2289, 0.4427], ["O", 0.1407, 0.2723, 0.9314], ["Be", 0.2806, 0.5216, 0.2443], ["Be", 0.9592, 0.103, 0.6717], ["Be", 0.1163, 0.5362, 0.5932], ["Be", 0.9841, 0.0458, 0.04], ["O", 0.4761, 0.0196, 0.7679], ["Be", 0.7249, 0.5508, 0.7496], ["O", 0.715, 0.9132, 0.8081], ["O", 0.7498, 0.3874, 0.3135], ["Ti", 0.7473, 0.1861, 0.5222], ["O", 0.4528, 0.4937, 0.733], ["O", 0.3177, 0.6781, 0.7533], ["Ti", 0.4107, 0.1789, 0.7055], ["Ti", 0.394, 0.8559, 0.7725], ["Be", 0.2377, 0.4789, 0.0256], ["O", 0.8395, 0.1768, 0.371], ["O", 0.7771, 0.799, 0.6185], ["Be", 0.219, 0.9318, 0.015], ["O", 0.1989, 0.8282, 0.1181], ["O", 0.7032, 0.0394, 0.2218]]}, "run_times": ["r²SCAN and HSE06 on the channel's crystal in our DFT code (4 atoms): 11 s on 16 vCPUs (Intel Xeon).", "melt, quench and vibrations of the glass with PET-MAD, 6 runs (120 atoms): 2,439 to 3,404 s each on 4 vCPUs (AMD EPYC).", "r²SCAN relaxation of the glass in our DFT code, 6 runs (120 atoms): 126 to 853 s each on 16 vCPUs (AMD EPYC, Intel Xeon).", "levels of the glass in our DFT code, once with HSE06 and twice with dielectric-dependent PBE0, 6 runs (120 atoms): 189 to 798 s each on 16 vCPUs (AMD EPYC, Intel Xeon).", "melt and quench of the insulator on the channel with PET-MAD, 10 runs (309 atoms): 869 to 2,439 s each on 16 vCPUs (AMD EPYC, Intel Xeon).", "r²SCAN relaxation of the stack in our DFT code, 10 runs (399 atoms): 353 to 809 s each on 16 vCPUs (AMD EPYC, Intel Xeon)."]}